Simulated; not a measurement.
{"formula": "SmFe3(BO3)4", "space_group": "R32", "property": "magnetic ordering temperature, exchange couplings and magnons", "method": {"name": "r²SCAN+U (U = 2.5 eV on Fe) fit to collinear orders' energies, with a classical Monte Carlo", "program": "Our DFT code and UppASD 6.0.2", "known_error": "On oxides and fluorides with a U it was mostly too low, and came within a quarter of the measured ordering temperature for 7 of 9 in our first test but only 1 of 11 in a second, where it gave 0.1 to 2 times the measured one, and it was far too high for a ferromagnetic iodide."}, "notes": ["The couplings are from the energies of collinear orders, with the relaxed crystal held. 14 runs were made, in cells of up to 40 atoms. The k-meshes have 24 to 54 points.", "The magnons are from linear spin-wave theory without anisotropy.", "The Curie–Weiss temperature is much rougher than an ordering temperature, and can have the wrong sign where couplings compete.", "A coupling's neighbours are the number of such pairs that an atom of its first site has, on average.", "With the same couplings, quantum spins S would have mean-field and Curie–Weiss temperatures (S + 1)/S times as large as these classical ones.", "With a U the couplings and magnons may still be too strong. Classical spins order too low, which can hide that in the temperature.", "The remaining notes are on the crystal's structure and ground state.", "Sm is calculated as trivalent, with its 4f electrons held in the core, so their moment and levels are left out. Its PAW file is pslibrary's, regenerated with an added f projector that was set by agreement with VASP.", "Sm's empty 4f level may really lie below the conduction band, and narrow the gap.", "In our tests on oxides, the gap in r²SCAN with a U missed measured ones by 0.5 eV on average, and was about as often too wide as too narrow.", "r²SCAN+U can choose the wrong magnetic order, or give one to a crystal that really has none."], "caution": "The crystal's structure or ground state is in some doubt; see the notes after the results.", "structure": {"cell": {"a": 9.59, "c": 7.614}, "sites": [["Sm", "3a", 0, 0, 0], ["Fe", "9d", 0.4509, 0, 0], ["B", "3b", 0, 0, 0.5], ["B", "9e", 0.5517, 0, 0.5], ["O", "9e", 0.1437, 0, 0.5], ["O", "9e", 0.4083, 0, 0.5], ["O", "18f", 0.0241, 0.8119, 0.1835]], "relaxed_in": "r²SCAN+U (U = 2.5 eV on Fe)", "starting_structure": "a measured one from the Crystallography Open Database"}, "values": {"neel_temperature_without_4f_moments_K": 37, "mean_field_temperature_without_4f_moments_K": 66, "curie_weiss_temperature_without_4f_moments_K": -107, "model_keeps_the_order": true, "magnon_bandwidth_meV": 8.3, "fastest_magnon_speed_km_per_s": 3.2, "slowest_magnon_speed_km_per_s": 2.2, "mean_spins_with_what_they_induce_μB": {"Fe": 5.0}, "chief_couplings": [{"pair": "Fe–Fe", "distance_Å": 3.2, "neighbours": 2, "spins": "opposed", "J_meV": -6.63}, {"pair": "Fe–Fe", "distance_Å": 4.39, "neighbours": 2, "spins": "opposed", "J_meV": -0.3}, {"pair": "Fe–Fe", "distance_Å": 4.86, "neighbours": 4, "spins": "parallel", "J_meV": -1.11}, {"pair": "Fe–Fe", "distance_Å": 5.44, "neighbours": 2, "spins": "parallel", "J_meV": -0.18}, {"pair": "Fe–Fe", "distance_Å": 6.09, "neighbours": 4, "spins": "opposed", "J_meV": -1.63}, {"pair": "Fe–Fe", "distance_Å": 6.09, "neighbours": 2, "spins": "opposed", "J_meV": -1.01}, {"pair": "Fe–Fe", "distance_Å": 6.21, "neighbours": 2, "spins": "parallel", "J_meV": -0.24}]}, "ground_state": {"method": "r²SCAN+U", "program": "our DFT code", "energy_above_hull_meV_per_atom": 16, "magnetic_order_without_4f_moments": "antiferromagnetic"}, "notes_on_the_results": {"notes": ["They are fitted to E = −Σ J e·e over pairs of unit vectors, so a positive J favours parallel spins. There are 7 couplings, out to 6.2 Å, which take in those of longer bonds. The fit misses the energies by 0.09 meV per spin, where those energies span 22 meV per spin. The 4f spins of Sm are left out, since those electrons are held in the core. So these results are for the other spins alone. In the real crystal the 4f spins couple to those, which can change the order, its temperature and its magnons, most where the other spins' own couplings are weak.", "All of one atom's couplings add up to: Fe +17.1 meV. In such a sum each counts as positive where it favours this order. In the model, parallel spins lie 22 meV per spin above this order, with the structure held.", "In the model this order is stable against every small turn, so no spiral, canting or other order lies lower.", "The remaining notes are on the crystal's structure and ground state.", "Learned potentials relaxed some other structures of this formula and put them higher, and DFT didn't calculate them, so one may still be lower."]}, "run_times": {"this_property": ["Our DFT code, r²SCAN+U single point, 4 runs (spin-polarised): from 20 s (20 atoms, 54 k-points) to 41 s (40 atoms, 3×3×3 k-mesh) on 4 vCPUs (AMD EPYC), summing to 2.1 min.", "Our DFT code, r²SCAN+U single point, 10 runs (40 atoms, spin-polarised): from 16 s (3×3×3 k-mesh) to 33 s (24 k-points) on 16 vCPUs (AMD EPYC), summing to 3.6 min.", "UppASD, classical Heisenberg Monte Carlo temperature scan with the model's ground state and spin waves (6 spins and 54 couplings per cell, supercells of some thousands of spins): 26 s on 16 vCPUs (AMD EPYC).", "Together these used 73 vCPU-minutes."]}}